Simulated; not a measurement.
{"property": "XPS core-level shifts at a defect", "host": "hexagonal La₂O₃", "formula": "La2O3", "space_group": "P-3m1", "defect": "Ge on a site of La next to Y on a site of La", "symbol": "Ge_La–Y_La(+1)", "charge": 1, "series": ["Core-level shifts of Ge in hexagonal La₂O₃", "Core-level shifts of Y in hexagonal La₂O₃", "Core-level shifts of the host's atoms around a guest on a site of La next to Y on a site of La in hexagonal La₂O₃"], "method": "Every value is calculated by DFT, and not measured, in the plane-wave PAW program VASP 6.6.1. The cell has 120 sites, on a lattice from r²SCAN in our DFT code, with one mean-value k-point, a cutoff of 410 eV, a finer grid for the density than usual and the PAW files Ge_d_GW, La, O and Y_sv. The start is the lowest state of this charge in an earlier search of many sites, shapes and spins, in r²SCAN and HSE06. Its relaxation is in the meta-GGA r²SCAN, as a closed shell. That state's bonds, charges and core levels are used to choose at most three atoms, within 5.5 Å of the defect. On that structure, r²SCAN, the screened hybrid HSE06 and the GGA PBEsol give each one's binding energy as the difference of two total energies (ΔSCF), without and with a whole core hole. Its electron leaves the cell, the valence electrons relax, and the atoms and the other core electrons are held. The hole has no spin, and there is no spin–orbit coupling. Such an energy holds a constant of the PAW file, so only its shift is given, from a reference in the same supercell. Our own code aligns each cell with the perfect one by its far atoms' core levels, and takes out the potential of a charged defect's images, as Kumagai and Oba's point charges (Phys. Rev. B 89, 195205) in the crystal's calculated static permittivity. Bader charges are from critic2, with the smooth valence density summed in the whole density's basins, so they can differ from all-electron ones. The warm-ups start from neutral atoms' density, which in a charged cell draws a harmless warning from VASP's mixer (BRMIX).", "definitions": "A positive shift is to a higher binding energy. It's that between two peaks of one sample, with one Fermi level, in the limit of few defects. A defect that moves the Fermi level also moves all the peaks together, which isn't counted. A charged defect's own potential is counted, with no screening by free carriers or by a nearby defect of the other sign. The initial-state part is from the Kohn–Sham core level in the ground state, and the screening part is the rest, which is negative where the electrons screen the hole better than at the reference. The final state is the one that an SCF with a closed shell reached, and there are no satellites, widths or intensities. Few atoms lie beside a dilute defect, so a shift doesn't show that its peak could be seen. A small v is a vacancy.", "lab_check": "This method missed its lab check, whose mark was a mean miss of 25%. On 36 shifts of a host's atom with one or two known bonds changed, r²SCAN's mean miss was 0.63 eV, or 56% of the measured shifts' mean size (59% in HSE06 and 52% in PBEsol). Of the 34 that were measured at 0.3 eV or more, it gave 33 the right sign and 1 almost no shift, but it gave the smaller shift of Si–H in silicon the wrong sign. All are lines of O, C, Si, Ge or As, so no metal's line was checked, and none was measured at a lone defect in a bulk crystal. They are of the same bond at a surface, at an interface or in a film, where its strain, screening and charge differ. Our shift was too large in 13 of the 14 where our defect was charged (mostly O–H), and too small in 15 of the 22 where it was neutral. On 6 shifts between two forms of a guest, mostly in heavily doped or implanted samples, r²SCAN's mean miss was 2.55 eV (89%), with every sign right. Most of that miss is from two shifts in SiO₂ between forms of opposite charge, which it made about 2.5 times too large.", "known_error": "In our tests in r²SCAN, a cell about twice as large moved 35 shifts at 16 charged defects by a mean 0.02 eV (1.5% of their mean size) and at most 0.08, and 12 shifts at 6 neutral ones by a mean 0.04 eV (6%) and at most 0.15, at a deep defect in silicon. A cutoff of 600 eV with harder PAW files for the light elements moved 20 shifts by a mean 0.01 eV (0.7%). Like atoms' core levels in the perfect cells differ by up to 0.04 eV, and mostly by under 0.01, so a shift of under 0.1 eV means little. Searching 61 defects again, with three times the random moves, found a lower state at 7 of their 183 stable charges (4%).", "lines": [{"line": "Ge 2p", "atom": "Ge1", "which": "the defect's own Ge", "neighbours_in_r²SCAN": "4 O at 1.76 to 1.81 Å", "Bader_charge_in_r²SCAN_e": 2.37, "against": "the line of Ge_La(+1) in the same crystal", "shift_eV": {"r²SCAN": -0.06, "HSE06": -0.07, "PBEsol": -0.06}, "agreement_between_methods": "The three methods agree that it's within 0.1 eV of zero. They span 0.01 eV.", "parts_in_r²SCAN_eV": {"initial_state": -0.07, "screening": 0.01}, "alignment_and_images_included_in_r²SCAN_eV": -0.08, "reference_sites_in_r²SCAN": [{"neighbours": "4 O at 1.77 to 1.82 Å", "Bader_charge_e": 2.36}]}, {"line": "Y 3d", "atom": "Y2", "which": "the defect's own Y", "neighbours_in_r²SCAN": "6 O at 2.23 to 2.48 Å", "Bader_charge_in_r²SCAN_e": 2.21, "against": "the line of Y_La(0) in the same crystal", "shift_eV": {"r²SCAN": 0.11, "HSE06": 0.13, "PBEsol": 0.1}, "agreement_between_methods": "The three methods don't settle the sign, as at least one is within 0.1 eV of zero. They span 0.03 eV, or 26% of their mean size.", "parts_in_r²SCAN_eV": {"initial_state": 0.04, "screening": 0.07}, "alignment_and_images_included_in_r²SCAN_eV": -0.01, "reference_sites_in_r²SCAN": [{"neighbours": "7 O at 2.25 to 2.69 Å", "Bader_charge_e": 2.2}]}, {"line": "O 1s", "atom": "O6", "which": "the O whose bonds the defect changes most, or one of several such, which is on or near a site of its own, 1.8 Å from the nearest part of the defect", "neighbours_in_r²SCAN": "1 Ge at 1.81 Å, 1 Y at 2.28 Å and 2 La at 2.48 to 2.49 Å", "Bader_charge_in_r²SCAN_e": -1.4, "against": "the line of O on the same kind of site in the perfect crystal", "shift_eV": {"r²SCAN": 1.34, "HSE06": 1.4, "PBEsol": 1.24}, "shift_from_the_mean_line_of_all_its_sites_eV": {"r²SCAN": 1.48, "HSE06": 1.53, "PBEsol": 1.37}, "agreement_between_methods": "The three methods agree on the sign. They span 0.16 eV, or 12% of their mean size.", "parts_in_r²SCAN_eV": {"initial_state": 0.92, "screening": 0.42}, "alignment_and_images_included_in_r²SCAN_eV": -0.12, "reference_sites_in_r²SCAN": [{"share": 0.33, "neighbours": "6 La at 2.73 Å", "Bader_charge_e": -1.44, "shift_from_the_mean_eV": -0.27}, {"is_this_atom's": true, "share": 0.67, "neighbours": "4 La at 2.37 to 2.45 Å", "Bader_charge_e": -1.37, "shift_from_the_mean_eV": 0.13}]}], "structure_in_r²SCAN": {"shape": "One Ge lies 0.69 Å from a 7-fold site of La, with 4 O at 1.76 to 1.81 Å. One Y lies on a 7-fold site of La, with 6 O at 2.23 to 2.48 Å. Those two atoms are 3.53 Å apart. Of the host's other atoms, these have drawn together: La–O from 3.68 to 3.09 Å.", "largest_force_eV_per_Å": 0.03, "triplet_above_the_closed_shell_at_this_structure_and_k_point_eV": 4.17, "nearest_and_most_shifted_atoms": {"columns": "atom, x, y and z (Å from the defect's middle), Bader charge (e), and initial-state shift (eV; Ge 2p, La 3d, O 1s and Y 3d) from its own site in the perfect crystal, or for one of the defect's own atoms from its reference", "rows": ["Ge1 0.001 -1.147 -1.341 +2.37 -0.07", "Y2 0.000 1.147 1.341 +2.21 +0.04", "O3 0.000 0.516 -1.927 -1.34 +0.93", "O4 1.517 -2.072 -1.499 -1.35 +1.04", "O5 -1.517 -2.071 -1.499 -1.35 +1.04", "O6 0.000 -0.955 0.455 -1.40 +0.92", "O7 1.753 2.083 0.325 -1.40 +0.14", "O8 -1.754 2.083 0.325 -1.40 +0.14", "O9 -0.001 3.140 2.564 -1.45 +0.23", "O10 -1.814 0.017 2.599 -1.45 +0.16", "O11 1.813 0.018 2.599 -1.45 +0.16", "La12 1.950 -2.304 1.197 +2.10 +0.29", "La13 -1.951 -2.303 1.197 +2.10 +0.29", "O14 0.000 -3.809 -3.585 -1.40 -0.27", "O15 -0.001 1.083 4.848 -1.36 +0.01", "O16 2.382 0.062 -3.649 -1.40 -0.27", "La17 1.969 2.118 -2.076 +2.12 +0.29", "La18 -1.970 2.119 -2.076 +2.12 +0.29"]}, "references": {"Ge_La(+1)": "One Ge lies 0.79 Å from a 7-fold site of La, with 4 O at 1.77 to 1.82 Å.", "Y_La(0)": "One Y lies on a 7-fold site of La, with 7 O at 2.25 to 2.69 Å."}, "primitive_cell_Å": ["3.9352 0.0000 0.0000", "-1.9676 3.4080 0.0000", "0.0000 0.0000 6.1270"], "supercell_matrix": [[2, 4, 0], [2, -2, 0], [-1, -2, -2]], "nearest_image_Å": 13.6}, "run_times": ["r²SCAN relaxation in VASP, with core levels and a triplet's single point, 3 runs (120 atoms): 2,145 to 5,109 s each on 16 vCPUs (AMD EPYC).", "r²SCAN relaxation of the perfect cell in VASP, with core levels (120 atoms): 924 s on 16 vCPUs (AMD EPYC).", "r²SCAN single point in VASP, for Bader charges, with no result: 3,294 s on 16 vCPUs (AMD EPYC).", "r²SCAN single point in VASP, and its Bader charges in critic2 (120 atoms): 334 s on 32 vCPUs (AMD EPYC).", "r²SCAN single point in VASP, and its Bader charges in critic2, 3 runs (120 atoms): 634 to 1,332 s each on 16 vCPUs (AMD EPYC, Intel Xeon).", "r²SCAN single points without a core hole and with each, in VASP, from a semilocal warm-up, 4 runs (120 atoms): 1,772 to 3,926 s each on 16 vCPUs (AMD EPYC, Intel Xeon).", "HSE06 single point without a core hole, in VASP, from a semilocal warm-up, 4 runs (120 atoms): 1,572 to 1,922 s each on 16 vCPUs (AMD EPYC, Intel Xeon).", "HSE06 single point with a core hole, in VASP, from a semilocal warm-up, 7 runs (120 atoms): 1,311 to 2,014 s each on 16 vCPUs (AMD EPYC).", "PBEsol single points without a core hole and with each, in VASP, from a semilocal warm-up, 4 runs (120 atoms): 292 to 3,482 s each on 16 vCPUs (AMD EPYC).", "PBEsol single point without a core hole, in VASP, from a semilocal warm-up (120 atoms): 240 s on 16 vCPUs (AMD EPYC)."]}